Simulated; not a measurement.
{"formula": "Sc3Rh2Sn", "space_group": "P4/mmm", "property": "optical response and colour of a metal", "method": {"name": "r²SCAN", "program": "dft", "known_error": "In our tests on 21 metals, its reflectance near 633 nm missed the measured one by 4 percentage points in the median, but by 19 to 28 in copper, TiN and AuAl₂, and in an earlier test by 38 in VN."}, "notes": ["The spectrum is that of independent particles, without local fields or spin–orbit coupling. The free electrons' damping isn't calculated, but taken as 0.1 eV. The transitions between bands are smeared by 0.1 eV, and their lifetimes, which would smooth peaks and dips, are left out.", "A reflectance is a flat surface's at normal incidence, and the colour is that of its mirror reflection in daylight. They and ε are means over polarisations. The film is free-standing and has that mean ε, and the sunlight is AM1.5G. The sphere is far smaller than the wavelength, and a value for a range is a mean over photon energy.", "The lowest plasmon is taken as the first energy at which ε₁ rises through zero with an ε₂ under 2, or under 5 if that zero is sharp. The strongest peak of energy loss can lie far higher. Over 8 eV ε₁ often grazes zero, so the plasmon can be many eV wide, and another zero could have counted. Its energy hasn't been tested against measurement."], "values": {"unscreened_plasma_energy_of_free_electrons_eV": 3.71, "least_unscreened_plasma_energy_over_polarisations_eV": 3.64, "polarisation_of_plasmon_and_onset": "none, as they are those of the mean ε", "lowest_plasmon_eV": 12.28, "interband_onset_eV": null, "reflectance_percent": {"450 nm": 44, "550 nm": 49, "633 nm": 53, "650 nm": 53}, "permittivity_at_633_nm": {"ε1": -0.42, "ε2": 18}, "interband_ε2": {"0.5 eV": 36, "0.75 eV": 57, "1 eV": 47, "1.25 eV": 32, "1.5 eV": 22, "2 eV": 18, "3 eV": 12, "5 eV": 10}, "plasmonic_quality_−ε1/ε2_at_633_nm": 0.02, "colour_CIELAB": {"L*": 76, "a*": 1, "b*": 6, "C*": 6}, "sunlight_absorbed_by_an_opaque_piece_percent": 44, "daylight_through_a_10_nm_film_percent": 27, "width_of_hyperbolic_range_eV": 0.0, "absorption_of_a_small_sphere_in_water_um2_per_um3": {"400 to 700 nm": 16, "700 to 1350 nm": 5.2}, "mean_interband_ε2_from_800_to_2500_nm": 41}, "structure": {"cell": {"a": 3.167, "c": 11.172}, "sites": [["Sc", "1a", 0, 0, 0], ["Sc", "2g", 0, 0, 0.2955], ["Rh", "2h", 0.5, 0.5, 0.1503], ["Sn", "1d", 0.5, 0.5, 0.5]], "relaxed_in": "r²SCAN", "starting_structure": "a calculated one from the Alexandria database"}, "ground_state": {"method": "r²SCAN", "program": "dft", "energy_above_hull_meV_per_atom": 63, "magnetic_order": "none"}, "notes_on_the_results": {"notes": ["The free electrons' plasma energy is 3.71 eV (3.6 across c and 3.9 along c). The mean ε₁ first rises through zero at 0.49 eV, but with an ε₂ of 46 that is too damped to count as a plasmon. The lowest zero that is sharp, or has little loss, is the plasmon at 12.28 eV.", "Up to 8 eV, the mean ε₂ of the transitions between bands has local peaks of 59 at 0.7 eV and 20 at 4.1 eV. It is already over 1 at 0.3 eV, the lowest energy that is looked at, so no onset is given. A clear window, in which it stays under 1 just above the plasmon, is looked for only where the plasmon lies under 5 eV.", "Between 0.5 and 5 eV, a small sphere of it in water absorbs with its most prominent peak at 3.08 eV, where its cross-section for each volume is 21 μm² per μm³ and ε is 1.8 + 13i for the polarisation that absorbs most. By 5 eV that cross-section has risen further, to 48. The sphere's plasmon needs ε₁ near −3.5 and a small ε₂.", "From 4.02 eV to 4.42 eV, ε₁ is negative for one polarisation and positive for another, and that is the widest of several such stretches. But to count as hyperbolic it has to be larger in size than ε₂ in both, and no such range is 0.05 eV wide. Within that stretch it comes nearest at 4.18 eV, where ε is −5.0 + 19i across c and 5.9 + 22i along c."]}, "run_times": {"this_property": ["r²SCAN single point with independent-particle optics (6 atoms, 512 k-points, 128-point k-mesh for the optics, 101 bands, k·p interpolation between the k-points): 50 s on 4 vCPUs (AMD EPYC)."]}}